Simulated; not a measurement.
{"formula": "ScAgAuIn", "space_group": "F-43m", "property": "plasma frequency and Fermi velocity", "method": {"name": "r²SCAN", "program": "The DFT code and BoltzTraP2 26.3.1", "known_error": "In our tests on 28 metals, its plasma frequencies missed the measured ones by 13% in the median and were mostly too high, most of all in the magnets Fe and FeSn, at 1.7 and 2.6 times the measured."}, "notes": ["BoltzTraP2 interpolated the bands from 220 irreducible k-points. The sums over the Fermi surface are at 300 K, without spin–orbit coupling. The plasma frequency is Drude's, unscreened. All electrons are taken to have one mean free path λ, which isn't calculated. Correlations that make electrons heavier are left out."], "values": {"plasma_frequency_eV": 4.99, "rms_fermi_velocity_1e5_m_per_s": 6.89, "resistivity_times_mean_free_path_1e-16_ohm_m2": 14.3}, "structure": {"cell": {"a": 6.73}, "sites": [["Sc", "4a", 0, 0, 0], ["Ag", "4c", 0.25, 0.25, 0.25], ["Au", "4d", 0.75, 0.75, 0.75], ["In", "4b", 0.5, 0.5, 0.5]], "relaxed_in": "r²SCAN", "starting_structure": "a calculated one from the Alexandria database"}, "ground_state": {"method": "r²SCAN", "program": "dft", "energy_above_hull_meV_per_atom": 31, "magnetic_order": "none"}, "notes_on_the_results": {"notes": ["On their own k-mesh, these sums have 0.38 states per eV and atom at the Fermi level."]}, "run_times": {"this_property": ["r²SCAN single point with band energies, 5 runs (4 atoms, 8×8×8 k-mesh): from 10 s (bands at 45 k-points) to 22 s (bands at 320 k-points) on 4 vCPUs (AMD EPYC), summing to 75 s.", "BoltzTraP2, band interpolation and Boltzmann transport, 3 runs (4 atoms, 4 bands): from 8 s (45 irreducible k-points) to 11 s (220 irreducible k-points) on 4 vCPUs (AMD EPYC), summing to 28 s.", "Together these used 6.9 vCPU-minutes."]}}